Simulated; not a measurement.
{"formula": "ZnIrF6", "space_group": "P-31c", "property": "relaxed structure and formation energy", "method": {"name": "r²SCAN", "program": "Our DFT code, and our DFT code for spin–orbit coupling, in r²SCAN's locally collinear form", "known_error": "On oxides and halides in our tests, it missed measured formation enthalpies by 0.07 eV per atom and volumes by 1% on average. Its competing phases and elements may have used any of our builds. Put on one zero, their energies agreed within 0.13 meV per atom in nine of ten, but about one magnetic run in fifty ended in another state."}, "notes": ["A learned potential took the relaxation's first steps, and DFT finished it. No distortion of lower symmetry was looked for, except any that an order of spins or orbitals brings, so the crystal may be unstable against one.", "The values with spin–orbit coupling rest on a further run, with no atom moved and the spins started along c. All the others leave it out. In our tests on six compounds, our DFT code and VASP differed by 0.01 eV per atom on average in the coupling's effect on the formation energy.", "The hull is built from a list of measured and predicted phases of these elements, in the same method. Most of those were relaxed by a learned potential and then loosely by DFT, which in a few left the potential's cell as it was.", "In our tests the cohesive energies of 22 transition metals missed by 0.4 eV per atom on average, and a compound carries its elements' errors in proportion.", "The formation energy is relative to hcp Zn, fcc Ir and F₂ molecules.", "The magnetic orders were compared without spin–orbit coupling, which is strong on Ir, and can change which is lowest.", "r²SCAN can choose the wrong magnetic order, or give one to a crystal that really has none."], "caution": "Some of these results are doubtful; see the notes after them.", "structure": {"cell": {"a": 4.929, "c": 9.323}, "sites": [["Zn", "2c", "1/3", "2/3", 0.25], ["Ir", "2b", 0, 0, 0], ["F", "12i", 0.011, 0.3246, 0.1228]], "relaxed_in": "r²SCAN", "before_relaxation": {"source": "a calculated one from the Alexandria database", "space_group": "P-31c", "cell": {"a": 5.051, "c": 9.43}, "sites": [["Zn", "2c", "1/3", "2/3", 0.25], ["Ir", "2b", 0, 0, 0], ["F", "12i", 0.0152, 0.3243, 0.1219]]}}, "values": {"formation_energy_eV_per_atom": -2.008, "energy_above_hull_meV_per_atom": 6, "cohesive_energy_eV_per_atom": 3.74, "band_gap_eV": 0.52, "gap_is_direct": true, "least_direct_gap_eV": 0.52, "density_g_per_cm3": 6.29, "volume_Å3_per_atom": 12.26, "magnetic_order": "antiferromagnetic", "kind_of_order_is_decided_in_this_method": true, "net_moment_μB_per_formula_unit": 0.0, "formation_energy_with_spin_orbit_eV_per_atom": -2.051, "band_gap_with_spin_orbit_eV": 0.7, "dimensions_of_bonding": 3, "is_polar": false, "nearest_neighbours_Å": {"Ir–F": 1.95, "Zn–F": 2.02}, "neighbours": {"Zn": "6 F at 2.02 Å [ZnF₆ octahedron, angles 88 to 94°]", "Ir": "6 F at 1.95 Å [IrF₆ octahedron]", "F": "1 Ir at 1.95 Å and 1 Zn at 2.02 Å (Ir–F–Zn 136°)"}, "shortest_distances_of_other_pairs_Å": {"Zn–Ir": 3.68}, "lowest_mixture_of_other_formulas": [{"formula": "ZnF2", "space_group": "P4_2/mnm", "share_of_atoms": 0.375, "formation_energy_eV_per_atom": -2.591, "structure_is_from": "the Materials Project"}, {"formula": "IrF3", "space_group": "R-3c", "share_of_atoms": 0.333, "formation_energy_eV_per_atom": -1.534, "structure_is_from": "the Materials Project"}, {"formula": "IrF6", "space_group": "Pnma", "share_of_atoms": 0.292, "formation_energy_eV_per_atom": -1.634, "structure_is_from": "the Materials Project"}], "energy_above_that_mixture_meV_per_atom": -48}, "notes_on_the_results": {"notes": ["Through its 6 F, Zn shares corners with 6 Ir. Through its 6 F, Ir shares corners with 6 Zn.", "The crystal lies 6 meV per atom above another structure of this formula, one built by analogy with a form of ZnRhF₆, in space group R-3. That structure has a formation energy of −2.014 eV per atom and 12.4 Å³ per atom, and is listed with 8 atoms in its primitive cell. On its own mesh of k-points, that structure's gap is 0.5 eV in r²SCAN (a full calculation may find another magnetic order, and a gap that differs by about 1 eV).", "The band gap is direct, at Γ.", "Without a U, the gap in r²SCAN of a compound with moments on an open d shell can be several times too narrow.", "Spin–orbit coupling takes its largest spin moment from 0.52 to 0.06 μB.", "The two runs' gaps are 0.73 eV with the coupling and 0.55 eV without it, and the gap that is given adds that change to the ground state's own.", "With spin–orbit coupling, Ir's spin density can point many ways within each atom, and r²SCAN has no unique form for that. The run with it takes the locally collinear form, which follows the spin's direction at each point. The gap and Ir's spin can depend strongly on that choice, and on the code. The projected form, which is our DFT code's default and takes only the spin along one axis, tends to give narrower gaps, and the multicollinear form wider ones. None is known to be the most accurate. We haven't tested this form's energies or densities of states against another code."]}, "run_times": {"relaxation_and_ground_state": ["The learned potential PET-MAD, first guess at the structure, which DFT may not use (16 atoms): 14 s on 4 vCPUs (AMD EPYC).", "Our DFT code, r²SCAN single point, 4 runs (16 atoms): from 8 s (144 k-points, light settings) to 17 s (192 k-points, spin-polarised, light settings) on 4 vCPUs (AMD EPYC), summing to 48 s.", "Our DFT code, r²SCAN single point, 8 runs (spin-polarised): from 7 s (16 atoms, 144 k-points, light settings) to 47 s (64 atoms, 48 k-points, light settings) on 16 vCPUs (AMD EPYC), summing to 2.1 min.", "Our DFT code, r²SCAN relaxation (16 atoms, 108 k-points, spin-polarised, 6 steps): 12 s on 16 vCPUs (AMD EPYC).", "Our DFT code, r²SCAN single point with band energies, 2 runs (16 atoms, 256 k-points, spin-polarised): 9 s (bands at 3 k-points) and 15 s (bands at 104 k-points) on 16 vCPUs (AMD EPYC).", "Our DFT code, r²SCAN single point with band energies (16 atoms, 75 k-points, bands at 7 k-points, spin-polarised): 29 s on 4 vCPUs (Intel Xeon).", "Our DFT code, r²SCAN+SOC single point with band energies (16 atoms, 75 k-points, bands at 7 k-points, with a search for the band edges over many further k-points): 61 s on 4 vCPUs (Intel Xeon).", "Together these used 54 vCPU-minutes."]}}